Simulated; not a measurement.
{"material": "amorphous HfAl₂O₅", "defect": "Cd in place of Hf", "method": "These results are calculated by density functional theory, in the hybrid HSE06 unless a key names another functional. The film is modelled by 6 periodic cells, with no surface, which were chosen from 8 for a low energy and a wide gap. First the learned potential PET-MAD-S 1.6 quenched them from the melt at about 70 K/ps, with springs to keep hot anions from pairing. r²SCAN then aged each by keeping whichever of over 100 local disturbances lowered it, and r²SCAN+rVV10 relaxed it to zero stress. Plain r²SCAN then relaxed its atoms once more. Each site is a random Hf atom of a cell. The film only relaxes about the defect, and isn't melted or annealed with it, so an impurity that was there during growth may be bonded otherwise. Our plane-wave PAW DFT code relaxed each charge at fixed volume and spin, first in r²SCAN (500 eV) from distorted starts and from the neighbouring charges' structures, and then in HSE06 (450 eV) from the best of those, at the k-point (¼, ¼, ¼), with Γ too for the band edges. Spin–orbit coupling and zero-point motion are left out. Charged cells have Kumagai and Oba's correction, and vertical levels that of Gake et al., both in our own code, with the film's dielectric constants from perturbation theory in r²SCAN, at Γ in one to three of its cells.", "known_error": "In our tests, mostly on vacancies, H and main-group guests in oxides and nitrides, a site's thermodynamic level in HSE06 moved by 0.05 eV in VASP at the same structures (root mean square), by 0.2 in a cell four times as large, and by 0.2 with 60% more starts, which moved a mean of six sites by 0.1. Most hardly moved, and a few by 1 eV or more. Those starts moved HSE06's vertical levels by 0.4 eV, and formation energies in both HSE06 and r²SCAN by 0.2, apart from two sites in Si₃N₄. Where we compared them, HSE06's gaps of such cells lay from about 1.5 eV under measured ones (SiO₂ and AlN) to about 1 over (Nb₂O₅), so whether a level near an edge is in a real film's gap isn't settled.", "check_against_measurements": "In HSE06, eleven vertical levels in amorphous oxides were 0.9 eV from measured absorption, photoemission and detrapping energies (root mean square), which misses our bar of 0.6, though an absorption also has the attraction that these leave out. The error in a change was 1.2 eV, against 2.1 for predicting none. HSE06's thermodynamic levels in two silicate glasses failed against redox potentials in melts: under 80% of pairs were in order, and changes were worse than predicting none. A melt compensates each charge and these cells don't, and the errors follow the defect's charge, by about 1 eV for each unit.", "definitions": "A level is the Fermi level at which two relaxed charges are equal in energy, whatever barrier lies between them. A vertical level keeps the atoms of its first charge, and has no attraction between electron and hole. Each method's edges are its own highest filled and lowest empty levels of the same cell with nothing added. They can be tail states, and they and the film's own traps can lie on the miscoordinated atoms that a fast quench leaves. U is the level at which a charge gains an electron less that at which it loses one. It is given only at sites where every carrier is on or beside the defect, and the spin on the Cd changes in both steps with no bond between anions made or broken, so its mean needn't be the difference of the mean levels. A carrier counts as spread if under about half of it lies in a sphere of 15 atoms' volume. So small a cell can't hold a shallow, hydrogen-like state. A state with no unpaired electron is spin-restricted. Each method has its own state of each charge, which is the lowest that it found, except that one with a spread carrier has to be 0.7 eV lower to count, and one with a carrier trapped elsewhere 0.5 eV. Charges that weren't tried can be lower, as the film itself can trap further carriers. A bond is any contact within 0.45 Å of the covalent radii's sum that no third atom bridges at over 80°. Formation energies have the Fermi level at the method's own valence edge, and exchange atoms with hcp Cd and hcp Hf. They leave out what the glass itself gained, where undoing the defect shows a gain. If the Cd held all the change, its formal valence would be the charge plus 4. An atom's spin or share is that in its Voronoi cell.", "charges_tried": ["0", "−1", "−2"], "site": "4 of 6", "place_angstrom": [2.12, 2.41, 9.11], "bonds_of_the_Hf_that_was_there_in_r2scan": "O at 2.05, O at 2.08, O at 2.16, O at 2.20, O at 2.21, O at 2.23, O at 2.35 Å", "the_host_cells_atoms_by_number_of_bonds_in_r2scan": {"Al": {"4": 11, "5": 14, "6": 3}, "Hf": {"5": 1, "6": 5, "7": 7, "8": 1}, "O": {"3": 56, "4": 14}}, "structure_before_relaxing_made_from_the_r2scan_host": {"lattice_angstrom": [[10.934, -0.14, -0.253], [-0.141, 10.723, 0.307], [-0.256, 0.307, 10.741]], "positions_angstrom": {"Al1": [0.9, 2.64, 5.91], "Al2": [6.84, 1.38, 4.79], "Al3": [3.0, 7.56, 7.32], "Al4": [10.13, 5.94, 3.9], "Al5": [8.46, 6.09, 8.1], "Al6": [3.9, 10.09, 0.85], "Al7": [1.89, 6.0, 2.63], "Al8": [7.35, 5.9, 5.12], "Al9": [3.39, 3.3, 1.44], "Al10": [8.33, 7.01, 1.86], "Al11": [2.04, 9.38, 3.43], "Al12": [5.08, 3.22, 9.23], "Al13": [4.95, 5.26, 10.71], "Al14": [5.94, 6.22, 2.27], "Al15": [8.97, 0.22, 1.01], "Al16": [9.82, 8.04, 5.86], "Al17": [10.55, 1.04, 7.69], "Al18": [1.89, 9.73, 9.58], "Al19": [10.2, 8.96, 8.16], "Al20": [4.28, 7.53, 0.59], "Al21": [4.8, 0.83, 2.6], "Al22": [3.01, 4.69, 5.43], "Al23": [5.06, 3.91, 3.64], "Al24": [5.84, 6.25, 7.98], "Al25": [6.7, 0.94, -0.03], "Al26": [0.56, 5.75, 6.93], "Al27": [4.24, 2.04, 6.36], "Al28": [8.37, 3.32, 3.87], "Hf29": [4.0, 7.22, 4.4], "Hf30": [5.2, 9.39, 6.72], "Hf31": [0.33, 3.38, 2.32], "Hf32": [7.44, 0.82, 7.65], "Hf33": [1.56, 6.05, 10.22], "Hf34": [10.25, 0.5, 3.95], "Hf35": [8.27, 3.82, 0.59], "Hf36": [10.69, 8.16, 0.79], "Hf37": [6.69, 8.68, 10.14], "Hf38": [0.94, 0.61, 0.81], "Hf39": [10.09, 3.58, 8.93], "Hf40": [7.44, 9.19, 4.22], "Hf41": [1.86, 10.45, 6.56], "O42": [3.47, 10.21, 2.67], "O43": [1.66, 6.58, 8.1], "O44": [9.22, 10.41, 8.23], "O45": [0.13, 1.85, 9.86], "O46": [1.21, 11.11, 8.51], "O47": [4.93, 4.64, 1.82], "O48": [6.63, 3.05, 3.89], "O49": [6.11, 0.31, 3.58], "O50": [8.25, 7.4, 5.01], "O51": [1.39, 4.44, 6.02], "O52": [7.1, 5.65, 6.84], "O53": [1.16, 10.37, 4.58], "O54": [1.91, 2.19, 1.54], "O55": [6.97, 10.4, 6.09], "O56": [7.01, 7.81, 2.64], "O57": [2.44, 1.8, 5.98], "O58": [3.19, 5.27, 3.77], "O59": [5.22, 0.73, 0.87], "O60": [6.11, 3.84, 10.69], "O61": [9.22, 3.45, 2.39], "O62": [10.06, 10.07, 0.39], "O63": [6.19, 1.78, 9.06], "O64": [8.75, 7.68, 0.3], "O65": [9.27, 7.61, 7.56], "O66": [0.29, 8.8, 9.83], "O67": [1.02, 6.71, 1.07], "O68": [3.43, 6.35, 10.47], "O69": [-0.01, 1.0, 6.14], "O70": [8.74, 4.92, 4.53], "O71": [2.76, 9.15, 8.17], "O72": [6.19, 1.91, 6.39], "O73": [0.29, 9.06, 6.97], "O74": [4.41, 7.23, 2.35], "O75": [7.53, 10.19, 0.2], "O76": [0.53, 2.8, 7.7], "O77": [6.3, 9.81, 8.47], "O78": [2.5, 0.6, 10.35], "O79": [4.18, 0.24, 6.24], "O80": [8.42, 4.79, 9.39], "O81": [3.49, 6.19, 6.14], "O82": [5.21, 9.02, 0.2], "O83": [3.61, 3.36, 10.44], "O84": [7.11, 7.07, 8.9], "O85": [5.04, 4.98, 8.83], "O86": [10.49, 1.15, 1.88], "O87": [10.36, 3.62, 0.23], "O88": [-0.1, 6.77, 5.61], "O89": [3.15, 8.67, 5.77], "O90": [0.32, 2.59, 4.22], "O91": [8.98, 2.14, 7.96], "O92": [8.61, 1.71, 4.59], "O93": [10.08, 5.15, 7.61], "O94": [7.62, 5.42, 1.79], "O95": [0.99, 9.52, 2.05], "O96": [8.11, 1.76, 0.65], "O97": [5.64, 8.34, 5.02], "O98": [4.2, 2.47, 2.83], "O99": [4.32, 3.54, 5.32], "O100": [2.15, 4.62, 1.44], "O101": [9.31, 9.54, 5.07], "O102": [4.77, 7.62, 7.74], "O103": [9.88, 7.18, 2.62], "O104": [5.92, 6.62, 0.36], "O105": [5.86, 5.68, 4.08], "O106": [2.15, 7.62, 3.52], "O107": [1.23, 4.25, 9.55], "O108": [3.85, 2.57, 8.04], "O109": [8.52, 10.3, 2.91], "O110": [0.46, 5.19, 3.32], "O111": [2.63, 8.92, 11.02], "Cd112": [2.12, 2.41, 9.11]}}, "gap_in_hse06_ev": 5.54, "gap_in_r2scan_ev": 4.41, "levels": [{"charges": "0/−1", "above_valence_edge_in_hse06_ev": 1.97, "below_conduction_edge_in_hse06_ev": 3.57, "above_valence_edge_in_r2scan_ev": 0.88, "notes_on_hse06": ["Here a carrier lies mainly on the film's atoms beyond the defect's first neighbours at charge 0 and −1, in a trap that the film has anyway or that the defect made."]}, {"charges": "−1/−2", "above_valence_edge_in_hse06_ev": 1.31, "below_conduction_edge_in_hse06_ev": 4.22, "above_valence_edge_in_r2scan_ev": 0.65, "notes_on_hse06": ["Here a carrier lies mainly on the film's atoms beyond the defect's first neighbours at charge −1, in a trap that the film has anyway or that the defect made."]}, {"charges": "0/−2", "above_valence_edge_in_hse06_ev": 1.64, "below_conduction_edge_in_hse06_ev": 3.89, "above_valence_edge_in_r2scan_ev": 0.77, "notes_on_hse06": ["Here a carrier lies mainly on the film's atoms beyond the defect's first neighbours at charge 0, in a trap that the film has anyway or that the defect made."]}], "states_in_hse06": [{"charge": "0", "unpaired_electrons": 0, "carriers": "some trapped elsewhere in the film", "lowest_of_the_charges_tried_at_fermi_levels": "below 1.64 eV", "formation_energy_in_r2scan_ev": 8.58, "bonds_of_the_added_Cd": "O at 2.11, O at 2.20, O at 2.25, O at 2.27 Å", "new_bonds_between_anions": ["O69–O73 at 1.46 Å"], "trapped_pairs": [{"what": "two holes, in a new bond", "mainly_on": [{"atom": "O69", "from_the_added_atom_angstrom": 4.3, "bonds": "O at 1.46, Hf at 2.13, Al at 2.25, Hf at 2.57 Å"}, {"atom": "O73", "from_the_added_atom_angstrom": 5.3, "bonds": "O at 1.46, Al at 2.00, Al at 2.10, Hf at 2.30 Å"}]}], "other_minima": [{"uncorrected_energy_over_this_in_hse06_ev": 1.26, "unpaired_electrons": 2}, {"uncorrected_energy_over_this_in_hse06_ev": 1.58, "unpaired_electrons": 2}, {"uncorrected_energy_over_this_in_hse06_ev": 1.79, "unpaired_electrons": 2}], "unpaired_electrons_tried_in_either_method": [0, 2], "starts": {"HSE06": 5, "r²SCAN": 29}, "largest_force_ev_per_angstrom": 0.016, "relaxed_positions_of_atoms_that_moved_over_0.15_angstrom": {"Al1": [0.94, 2.81, 5.88], "Al3": [3.04, 7.68, 7.18], "Al5": [8.45, 6.23, 8.07], "Al6": [4.13, 10.26, 0.92], "Al7": [1.85, 5.87, 2.7], "Al9": [3.34, 3.14, 1.46], "Al11": [2.06, 9.32, 3.18], "Al13": [4.81, 5.11, 10.77], "Al16": [9.68, 8.05, 5.79], "Al17": [10.43, 1.01, 8.0], "Al18": [2.18, 9.83, 9.44], "Al19": [10.2, 9.03, 8.36], "Al20": [4.16, 7.37, 0.48], "Al25": [6.77, 1.19, 0.02], "Hf31": [0.37, 3.25, 2.26], "Hf33": [1.42, 6.56, 10.04], "Hf34": [10.23, 0.42, 3.74], "Hf36": [10.64, 8.02, 0.81], "Hf38": [1.03, 0.51, 0.42], "Hf39": [10.02, 3.72, 8.83], "Hf41": [2.11, 10.52, 6.16], "O43": [1.57, 7.01, 7.87], "O44": [9.06, 10.4, 8.23], "O45": [0.26, 2.07, 9.68], "O46": [0.54, 10.42, 9.22], "O51": [1.46, 4.51, 6.16], "O53": [1.19, 10.32, 4.33], "O54": [1.97, 1.95, 1.43], "O59": [5.37, 0.83, 1.0], "O64": [8.6, 7.77, 0.41], "O65": [9.31, 7.74, 7.48], "O66": [-0.22, 7.98, 9.88], "O67": [1.04, 6.6, 1.21], "O68": [3.26, 6.09, 10.63], "O69": [0.21, 0.17, 6.36], "O71": [2.88, 9.58, 7.87], "O73": [0.21, 9.45, 6.87], "O76": [0.0, 2.59, 7.3], "O77": [6.14, 9.86, 8.5], "O78": [2.74, 0.37, 10.3], "O79": [4.29, 0.39, 5.75], "O80": [8.48, 4.99, 9.45], "O82": [5.01, 8.95, 0.23], "O83": [3.76, 3.48, 10.54], "O84": [7.11, 7.24, 8.86], "O86": [10.6, 1.02, 1.75], "O90": [0.34, 2.38, 4.28], "O91": [8.84, 2.11, 8.36], "O93": [9.83, 5.19, 7.37], "O95": [1.2, 9.4, 1.69], "O96": [8.26, 1.79, 0.65], "O100": [2.09, 4.33, 1.77], "O107": [0.94, 4.83, 9.07], "O108": [3.99, 2.71, 7.94], "O110": [0.41, 5.07, 3.44], "O111": [2.48, 8.36, 10.31], "Cd112": [2.18, 3.02, 8.97]}}, {"charge": "−1", "unpaired_electrons": 1, "carriers": "some trapped elsewhere in the film", "formation_energy_in_r2scan_ev": 9.46, "correction_included_in_hse06_ev": 0.29, "bonds_of_the_added_Cd": "O at 2.11, O at 2.18, O at 2.31, O at 2.32 Å", "atoms_with_most_spin": [{"atom": "O73", "spin": 0.5, "from_the_added_atom_angstrom": 5.4, "bonds": "Al at 1.91, Al at 1.95, Hf at 2.21 Å"}, {"atom": "O69", "spin": 0.45, "from_the_added_atom_angstrom": 4.1, "bonds": "Al at 2.06, Hf at 2.13, Hf at 2.30 Å"}], "other_minima": [{"uncorrected_energy_over_this_in_hse06_ev": 0.55, "unpaired_electrons": 1, "carriers": "on or beside the defect"}, {"uncorrected_energy_over_this_in_hse06_ev": 0.79, "unpaired_electrons": 1, "carriers": "on or beside the defect"}], "unpaired_electrons_tried_in_either_method": [1], "starts": {"HSE06": 3, "r²SCAN": 11}, "largest_force_ev_per_angstrom": 0.039, "relaxed_positions_of_atoms_that_moved_over_0.15_angstrom": {"Al3": [3.04, 7.65, 7.17], "Al6": [4.12, 10.25, 0.93], "Al7": [1.84, 5.88, 2.7], "Al9": [3.33, 3.14, 1.45], "Al11": [2.05, 9.33, 3.19], "Al13": [4.82, 5.11, 10.77], "Al17": [10.47, 1.02, 7.86], "Al18": [2.19, 9.83, 9.43], "Al20": [4.17, 7.38, 0.49], "Al25": [6.78, 1.12, 0.02], "Hf33": [1.43, 6.55, 10.04], "Hf38": [1.02, 0.52, 0.43], "Hf39": [10.04, 3.71, 8.85], "Hf41": [1.96, 10.5, 6.24], "O43": [1.61, 6.9, 7.88], "O45": [0.2, 2.02, 9.69], "O46": [0.59, 10.45, 9.11], "O53": [1.19, 10.33, 4.35], "O54": [1.96, 1.96, 1.43], "O59": [5.36, 0.82, 1.0], "O64": [8.61, 7.75, 0.39], "O65": [9.27, 7.74, 7.48], "O66": [-0.17, 8.02, 9.85], "O67": [1.04, 6.6, 1.2], "O68": [3.27, 6.1, 10.65], "O69": [0.15, 0.58, 6.24], "O71": [2.93, 9.55, 7.89], "O76": [0.12, 2.76, 7.42], "O77": [6.15, 9.86, 8.51], "O78": [2.73, 0.37, 10.31], "O79": [4.24, 0.36, 5.75], "O80": [8.49, 4.98, 9.45], "O81": [3.63, 6.25, 6.15], "O82": [5.02, 8.96, 0.23], "O83": [3.77, 3.48, 10.54], "O86": [10.61, 1.02, 1.78], "O90": [0.34, 2.45, 4.28], "O91": [8.85, 2.14, 8.2], "O93": [9.89, 5.21, 7.41], "O95": [1.21, 9.4, 1.69], "O100": [2.09, 4.33, 1.78], "O107": [0.96, 4.78, 9.24], "O108": [4.01, 2.67, 7.96], "O110": [0.39, 5.09, 3.41], "O111": [2.49, 8.37, 10.32], "Cd112": [2.17, 2.99, 8.95]}}, {"charge": "−2", "unpaired_electrons": 0, "lowest_of_the_charges_tried_at_fermi_levels": "above 1.64 eV", "formation_energy_in_r2scan_ev": 10.11, "correction_included_in_hse06_ev": 0.7, "bonds_of_the_added_Cd": "O at 2.12, O at 2.20, O at 2.33, O at 2.34, O at 2.44 Å", "unpaired_electrons_tried_in_either_method": [0], "starts": {"HSE06": 2, "r²SCAN": 9}, "largest_force_ev_per_angstrom": 0.019, "relaxed_positions_of_atoms_that_moved_over_0.15_angstrom": {"Al3": [3.04, 7.62, 7.17], "Al6": [4.08, 10.23, 0.94], "Al11": [2.04, 9.34, 3.27], "Al13": [4.82, 5.12, 10.76], "Al18": [2.21, 9.83, 9.42], "Al19": [10.33, 9.04, 8.15], "Al20": [4.18, 7.39, 0.5], "Al25": [6.78, 1.06, 0.03], "Hf33": [1.44, 6.57, 10.03], "Hf38": [1.02, 0.56, 0.53], "Hf41": [1.79, 10.45, 6.39], "O43": [1.66, 6.78, 7.89], "O46": [0.73, 10.54, 8.78], "O53": [1.17, 10.34, 4.43], "O54": [1.97, 2.0, 1.48], "O57": [2.4, 1.77, 6.2], "O59": [5.34, 0.81, 0.99], "O65": [9.24, 7.74, 7.48], "O66": [-0.09, 8.14, 9.82], "O68": [3.29, 6.13, 10.63], "O71": [2.99, 9.49, 7.91], "O73": [0.35, 9.01, 6.85], "O76": [0.26, 2.85, 7.58], "O78": [2.68, 0.36, 10.34], "O79": [4.24, 0.34, 5.76], "O80": [8.49, 4.98, 9.46], "O82": [5.03, 8.97, 0.23], "O83": [3.77, 3.49, 10.55], "O86": [10.59, 1.04, 1.81], "O91": [8.88, 2.16, 8.09], "O93": [9.95, 5.21, 7.47], "O95": [1.17, 9.42, 1.78], "O100": [2.09, 4.37, 1.77], "O107": [0.97, 4.75, 9.45], "O108": [4.04, 2.63, 7.99], "O111": [2.5, 8.41, 10.37], "Cd112": [2.17, 2.98, 8.91]}}]}